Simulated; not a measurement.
{"formula": "YScPd2", "space_group": "P4/mmm", "property": "electric field gradients and quadrupole couplings", "method": {"name": "r²SCAN", "program": "our DFT code", "known_error": "In our tests on 74 crystals, 83 quadrupole couplings of various elements lay typically 10% from the measured ones, and within 25% four times in five, though small ones can be far off."}, "notes": ["The gradients are for atoms at rest. Vzz is the tensor's principal value of largest size. A coupling is the size of eQVzz/h, for the isotope's tabulated quadrupole moment Q (Stone, IAEA, INDC(NDS)-0833, 2021).", "The gradient at Pd is what is left of large parts that cancel. In our repeats of gradients over 0.3 × 10²¹ V/m² that passed our other checks, our DFT code's and VASP's sizes differed by over a quarter at 3 of 36 sites of Pd and 12 of 55 of Pt."], "caution": "Some of these results are doubtful; see the notes after them.", "values": {"sites": {"Y": {"Vzz_1e21_V_per_m2": -3.15, "asymmetry": 0.0}, "Sc": {"Vzz_1e21_V_per_m2": 1.03, "asymmetry": 0.0, "Vzz_axis": "along c", "isotope": "45Sc", "quadrupole_coupling_size_MHz": 5.47, "highest_NQR_line_MHz": 1.17}, "Pd": {"Vzz_1e21_V_per_m2": -0.89, "asymmetry": 0.0, "isotope": "105Pd", "quadrupole_coupling_size_MHz": 14.2, "highest_NQR_line_MHz": 4.25}}}, "structure": {"cell": {"a": 3.388, "c": 6.835}, "sites": [["Y", "1a", 0, 0, 0], ["Sc", "1b", 0, 0, 0.5], ["Pd", "2h", 0.5, 0.5, 0.2739]], "relaxed_in": "r²SCAN", "starting_structure": "a calculated one from the Alexandria database"}, "ground_state": {"method": "r²SCAN", "program": "our DFT code", "energy_above_hull_meV_per_atom": 29, "magnetic_order": "none"}, "notes_on_the_results": {"notes": ["At Y and Pd, a coarser mesh of k-points may change the gradient by up to a quarter, or by 0.04 × 10²¹ V/m² where it is small."]}, "run_times": {"this_property": ["Our DFT code, r²SCAN single point with electric field gradients (4 atoms, 12,672 k-points): 15 s on 16 vCPUs (AMD EPYC).", "Our DFT code, r²SCAN single point with electric field gradients (4 atoms, 5,054 k-points): 24 s on 4 vCPUs (AMD EPYC).", "Together these used 5.6 vCPU-minutes."]}}